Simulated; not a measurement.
{"formula": "MgBeSi2As4", "space_group": "I-4", "property": "lattice thermal conductivity", "of": {"temperature_K": 300}, "method": {"name": "the phonons' Boltzmann equation with three-phonon, four-phonon and isotope scattering, and wave-like tunnelling between branches, on forces from r²SCAN", "program": "Our DFT code, phono3py 4.13 and FourPhonon 1.3, with our own scripts for the force constants", "known_error": "In our test of r²SCAN near 300 K on 44 crystals that are bonded in three dimensions, it lay typically 13% above single crystals' measured values and 50% above polycrystals', and one in ten was off by a factor of 2."}, "notes": ["Mg and Be are ordered here on sites with like surroundings, over which a real sample may mix them at random. The conductivity is the ordered model's. Scattering by disorder is left out, so the disordered alloy's may be several times lower, above all where it mixes unlike masses.", "The conductivity is a mean over directions, for the perfect lattice as it is at 0 K, whether or not that survives to this temperature.", "The force constants were fitted to the forces in 178 randomly displaced supercells, with Born charges found by perturbation theory in our DFT code with r²SCAN.", "The strongest bonds set the cubic forces' share, which says little of a loosely held atom.", "The carriers' medians are weighted by the heat that each mode carries, and that of the free path needn't be the product of the other two. These medians follow whichever modes still carry the heat, so more scattering can raise them.", "Branches are counted from the lowest at each wavevector.", "The phonons' mesh has 1,210 wavevectors, and a listed mode's share of the heat is that of all its equivalent wavevectors together. The modes nearest Γ also stand for the longer waves that the mesh misses, so their shares, and those of the lowest frequencies, depend on the mesh.", "The grains' walls are taken to scatter every phonon. The values by axis within one grain have the bulk crystal's tunnelling.", "Wavevectors q are in the reciprocal axes of the conventional cell.", "The remaining notes are on the crystal's structure and ground state.", "The gap in r²SCAN is typically 20 to 30% too narrow, by our tests."], "structure": {"cell": {"a": 5.576, "c": 10.884}, "sites": [["Mg", "2a", 0, 0, 0], ["Be", "2c", 0, 0.5, 0.25], ["Si", "2b", 0, 0, 0.5], ["Si", "2d", 0, 0.5, 0.75], ["As", "8g", 0.2299, 0.2408, 0.3665]], "relaxed_in": "r²SCAN", "starting_structure": "a calculated one from the Open Quantum Materials Database"}, "values": {"conductivity_W_per_m_K": 31, "conductivity_by_axis_W_per_m_K": {"a": 31, "b": 31, "c": 30}, "isotopically_pure_conductivity_W_per_m_K": 31, "conductivity_in_100_nm_grains_W_per_m_K": 12, "conductivity_by_axis_within_one_100_nm_grain_W_per_m_K": {"a": 12, "b": 12, "c": 10}, "frequency_below_which_heat_is_carried_in_100_nm_grains_cm-1": {"50%": 96, "90%": 145}, "percent_of_heat_by_the_lowest_three_branches_in_100_nm_grains": 50, "lattice_thermal_diffusivity_mm2_per_s": 18, "isochoric_heat_capacity_MJ_per_m3_K": 1.69, "heat_carriers": {"median_free_path_nm": 200, "median_speed_km_per_s": 2.8, "median_lifetime_ps": 61, "percent_of_heat_capacity_that_carries_half_the_heat": 1.5}, "frequency_below_which_heat_is_carried_cm-1": {"50%": 63, "90%": 130}, "percent_of_heat_by_frequency_cm-1": {"0 to 40": 24, "40 to 60": 22, "60 to 80": 21, "80 to 100": 8, "100 to 120": 9, "120 to 140": 10, "140 to 160": 3, "over 160": 3}, "percent_of_heat_by_branch": {"1": 27, "2": 25, "3": 21, "4": 3, "5": 5, "6": 4, "7 to 24": 14}, "modes_that_carry_the_most_heat": [{"branch": 3, "at": "q = (1/11, 0, 0)", "equivalent_wavevectors": 4, "frequency_cm-1": 30, "speed_km_per_s": 5.4, "lifetime_ps": 330, "percent_of_heat": 4.4}, {"branch": 3, "at": "q = (1/11, 0, 1/5)", "equivalent_wavevectors": 8, "frequency_cm-1": 48, "speed_km_per_s": 5.6, "lifetime_ps": 100, "percent_of_heat": 2.8}, {"branch": 1, "at": "q = (1/11, 0, 1/5)", "equivalent_wavevectors": 8, "frequency_cm-1": 22, "speed_km_per_s": 2.7, "lifetime_ps": 400, "percent_of_heat": 2.6}, {"branch": 2, "at": "q = (1/11, 0, 1/5)", "equivalent_wavevectors": 8, "frequency_cm-1": 31, "speed_km_per_s": 3.7, "lifetime_ps": 200, "percent_of_heat": 2.3}, {"branch": 2, "at": "q = (1/11, 1/11, 1/5)", "equivalent_wavevectors": 8, "frequency_cm-1": 31, "speed_km_per_s": 2.9, "lifetime_ps": 290, "percent_of_heat": 1.9}, {"branch": 3, "at": "q = (0, 0, 1/5)", "equivalent_wavevectors": 2, "frequency_cm-1": 33, "speed_km_per_s": 5.4, "lifetime_ps": 230, "percent_of_heat": 1.8}, {"branch": 2, "at": "q = (1/11, 0, 0)", "equivalent_wavevectors": 4, "frequency_cm-1": 21, "speed_km_per_s": 3.7, "lifetime_ps": 230, "percent_of_heat": 1.5}, {"branch": 3, "at": "q = (1/11, 1/11, 1/5)", "equivalent_wavevectors": 8, "frequency_cm-1": 60, "speed_km_per_s": 5.8, "lifetime_ps": 58, "percent_of_heat": 1.5}], "heat_capacity_weighted_anharmonic_linewidth_percent_of_frequency": 0.41, "cubic_forces_at_classical_thermal_displacements_percent_of_harmonic": 16, "four_phonon_percent_of_heat_carrying_phonons_scattering": 10, "tunnelling_percent_of_conductivity": 0}, "ground_state": {"method": "r²SCAN", "program": "our DFT code", "energy_above_hull_meV_per_atom": 47, "magnetic_order": "none"}, "repeats": [{"of": "the phonons' Boltzmann equation", "report": ["Lattice thermal conductivity at 300 K: 31.8 W/(m K), as a mean over directions. phono3py solved the phonons' Boltzmann equation with three-phonon and isotope scattering, and FourPhonon's rates of four-phonon scattering. The force constants were fitted to the forces of VASP's r²SCAN in 178 randomly displaced supercells, with Born charges found by perturbation theory in our DFT code with r²SCAN. VASP repeated the displaced supercells, on our DFT code's structure, and its restoring forces differ by 0.3%. The whole fit was made again, to its forces alone.", "It is 31.9 in the plane of a and b, and 31.6 along c.", "The heat capacity is 1.69 MJ/(m³ K). In displacements as large as classical thermal motion's, the cubic forces are 16% of the harmonic ones. The strongest bonds set that figure, which says little of a loosely held atom. Over all the modes, most of which carry little heat, the phonons' widths are on average 0.4% of their frequencies. Four-phonon collisions make 10% of the scattering of those that carry the heat.", "Half of the heat is carried by phonons below 63 cm⁻¹, and nine tenths below 129, in a spectrum that reaches 479 and whose widest gap runs from 228 to 317. Half is carried by free paths of over 210 nm, in modes that hold 1.4% of the heat capacity. Half is carried by phonons that are faster than 2.8 km/s, and half by those that live longer than 64 ps. These medians follow whichever modes still carry the heat, so more scattering can raise them.", "It would be 11% higher without four-phonon scattering, 1% higher with one isotope of each element, and the same by relaxation times. Tunnelling between modes gives under 0.5% of it. Our own correction for the longest sound waves, which phono3py's mesh samples poorly, gives 10% of it. In grains of 100 nm, whose walls scatter every phonon, it is 11.8 W/(m K), or 37% as much.", "Any Born charges are our DFT code's, and the same programs solved the Boltzmann equation for both."], "run_times": {"this_calculation": ["phono3py and FourPhonon, phonon Boltzmann transport with three-phonon scattering and randomly sampled four-phonon processes, after a fit of force constants to given forces (8 atoms, 1,210 three-phonon q-points): 2.4 min on 16 vCPUs (Intel Xeon)."]}}], "notes_on_the_results": {"notes": ["The conductivity would be 11% higher without four-phonon scattering, and unchanged in the relaxation-time approximation.", "Our own correction for the longest sound waves, which phono3py's mesh samples poorly, gives 10% of the conductivity.", "By the fitted force constants, the lowest optical mode at Γ is 99 cm⁻¹, moving the atoms mostly perpendicular to c, with 80% of its kinetic energy on As and 12% on Mg; and the lowest mode of the waves that double the cell, at q = (1/2, 1/2, 0), is 73 cm⁻¹, moving the atoms mostly perpendicular to c, with 75% of its kinetic energy on As and 17% on Mg.", "A separate calculation of its harmonic spectrum, by frozen waves, found no imaginary mode at its own wavevectors."]}, "run_times": {"this_property": ["Our DFT code, r²SCAN single point, 48 runs: from 9 s (40 atoms, 9 k-points) to 23 s (40 atoms, 24 k-points) on 16 vCPUs (AMD EPYC), summing to 9.8 min.", "Our DFT code, r²SCAN single point, 134 runs: from 14 s (24 atoms, 9 k-points) to 38 s (40 atoms, 2×2×2 k-mesh) on 4 vCPUs (AMD EPYC), summing to 54 min.", "Our DFT code, r²SCAN DFPT permittivity and Born charges with their ground state (8 atoms, 128 k-points, further k-points of its own for the field's response): 26 s on 16 vCPUs (AMD EPYC).", "phono3py and FourPhonon, phonon Boltzmann transport with three-phonon scattering and randomly sampled four-phonon processes, after a fit of force constants to given forces (8 atoms, 1,210 three-phonon q-points): 2.0 min on 16 vCPUs (AMD EPYC)."]}}